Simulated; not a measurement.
{"formula": "K4Pu3HfS8", "space_group": "R-3m", "property": "plasma frequency and Fermi velocity", "method": {"name": "r²SCAN+rVV10", "program": "The DFT code and BoltzTraP2 26.3.1", "known_error": "In our tests on 28 metals, its plasma frequencies missed the measured ones by 13% in the median and were mostly too high, most of all in the magnets Fe and FeSn, at 1.7 and 2.6 times the measured."}, "notes": ["BoltzTraP2 interpolated the bands from 3009 irreducible k-points. The sums over the Fermi surface are at 300 K, without spin–orbit coupling. The plasma frequency is Drude's, unscreened. All electrons are taken to have one mean free path λ, which isn't calculated. Correlations that make electrons heavier are left out.", "In reality an actinide's 5f bands are much changed by spin–orbit coupling and by correlation, which are left out, so these figures are only a rough guide wherever those bands reach the Fermi level.", "These are the figures of the magnetic order that is given, and can change much with that order.", "The remaining notes are on the crystal's structure and ground state.", "A partly filled 5f shell has several states in r²SCAN, and a calculation can end in one that is up to 0.1 eV per atom above the lowest, with another gap and another ranking of the magnetic orders. In our tests, r²SCAN's volumes for metals with moments on plutonium ran from 6% too small to 10% too large.", "The ground state's moments on plutonium are the spins alone, without the orbital moments that spin–orbit coupling brings. The real moments on plutonium, and their order, may be quite different, and in many such metals they vanish.", "DFT can miss strong correlation in the 5f bands of plutonium, so the real states at the Fermi level may be quite different.", "r²SCAN+rVV10 can give a metal moments that are too large, or that the real one lacks, and can choose the wrong order."], "caution": "The crystal's structure or ground state is in some doubt; see the notes after the results.", "structure": {"cell": {"a": 8.098, "c": 21.704}, "sites": [["K", "3a", 0, 0, 0], ["K", "9e", 0.5, 0, 0], ["Pu", "9d", 0.5, 0, 0.5], ["Hf", "3b", 0, 0, 0.5], ["S", "6c", 0, 0, 0.2375], ["S", "18h", 0.1542, 0.8458, 0.5667]], "relaxed_in": "r²SCAN+rVV10", "starting_structure": "a calculated one from the Alexandria database"}, "values": {"plasma_frequency_eV": 0.56, "rms_fermi_velocity_1e5_m_per_s": 0.74, "resistivity_times_mean_free_path_1e-16_ohm_m2": 150, "lowest_plasma_frequency_eV": 0.37, "highest_plasma_frequency_eV": 0.63, "resistivity_times_mean_free_path_along_best_axis_1e-16_ohm_m2": 116, "resistivity_times_mean_free_path_along_worst_axis_1e-16_ohm_m2": 364, "spin_polarisation_of_current_percent": 100}, "ground_state": {"method": "r²SCAN+rVV10", "program": "dft", "energy_above_hull_meV_per_atom": 9, "magnetic_order": "ferromagnetic", "kind_of_order_is_decided_in_this_method": false}, "notes_on_the_results": {"notes": ["The plasma frequency is 0.63 eV in the ab plane and 0.37 along c, with a root mean square of 0.56.", "The resistivity times λ is 116 × 10⁻¹⁶ Ω m² in the ab plane and 364 along c, with a harmonic mean of 150.", "The mean plasma frequency is 0.56 eV for the majority spin and 0.00 eV for the minority spin, which add in squares. In these sums the two spins have 0.55 and 0.00 states per eV and atom. With one relaxation time, the current's spin polarisation is 100%, in favour of the majority spin.", "The remaining notes are on the crystal's structure and ground state.", "The magnetic order is undecided, since the lowest states are too close to rank with confidence.", "Spin–orbit coupling takes the ground state's density of states at the Fermi level from 0.52 to 0.78 per eV per atom. So large a change may come from a sharp peak, and is then unreliable."]}, "run_times": {"this_property": ["r²SCAN+rVV10 single point with band energies, 19 runs (16 atoms, 784 k-points, spin-polarised): from 2.0 min (bands at 320 k-points) to 8.5 min (bands at 430 k-points) on 16 vCPUs, summing to 99 min.", "BoltzTraP2, band interpolation and Boltzmann transport, 6 runs (16 atoms): from 2 s (12 bands, 32 irreducible k-points) to 61 s (13 bands, 3,009 irreducible k-points) on 4 vCPUs (AMD EPYC), summing to 80 s.", "Together these used 27 vCPU-hours."]}}